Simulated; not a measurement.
{"formula": "MgFe2PaO6", "space_group": "R3", "property": "magnetic ground state among collinear orders", "method": {"name": "r²SCAN+U (U = 2.5 eV on Fe)", "program": "dft", "known_error": "On oxides and halides with a U in our tests, it told rightly whether a magnet has a net moment or is an antiferromagnet in 158 of 184, missed measured ordered moments by 0.3 μB on average, and gave an order to 10 of 11 that really have none."}, "notes": ["The moments are spins alone, and a site's is that within a sphere whose radius is about 0.4 of its atom's shortest bond.", "A label such as Fe1 counts that element's sites, in the structure's order.", "The values with spin–orbit coupling rest on a further run, with no atom moved and the spins started along c. All the others leave it out.", "Few compounds of Pa have been made, so a missing competing phase is likelier than usual.", "In our tests on oxides, the gap in r²SCAN with a U missed measured ones by 0.5 eV on average, and was about as often too wide as too narrow."], "caution": "Some of these results are doubtful; see the notes after them.", "values": {"magnetic_order": "ferrimagnetic", "kind_of_order_is_decided_in_this_method": true, "net_moment_μB_per_formula_unit": 1.0, "magnetisation_T": 0.1, "site_moments_μB": {"Fe1": 3.91, "Fe2": -3.41, "O1": 0.1, "O2": 0.05}, "with_spin_orbit": {"sizes_of_spin_moments_μB": {"Fe": {"from": 3.4, "to": 3.9}}, "net_spin_moment_μB_per_formula_unit": 1.0}, "without_it_on_the_same_k_points": {"sizes_of_spin_moments_μB": {"Fe": {"from": 3.41, "to": 3.91}}, "net_spin_moment_μB_per_formula_unit": 1.0}, "list_of_orders": [{"order": "the ground state's order (spins opposed in all of the Fe1–Fe2 pairs at 3.88 Å and all at 3.90 Å)", "energy_meV_per_magnetic_atom": -75}, {"order": "spins opposed in 2/3 of the Fe1–Fe2 pairs at 3.88 Å and 2/3 at 3.90 Å", "energy_meV_per_magnetic_atom": -53}, {"order": "spins opposed in all of the Fe1–Fe2 pairs at 3.88 Å and none at 3.90 Å", "energy_meV_per_magnetic_atom": -45}, {"order": "spins opposed in 2/3 of the Fe1–Fe2 pairs at 3.88 Å and 1/3 at 3.90 Å", "energy_meV_per_magnetic_atom": -42}, {"order": "parallel spins", "energy_meV_per_magnetic_atom": 0}]}, "structure": {"cell": {"a": 5.377, "c": 13.996}, "sites": [["Mg", "3a", 0, 0, 0], ["Fe", "3a", 0, 0, 0.209], ["Fe", "3a", 0, 0, 0.7076], ["Pa", "3a", 0, 0, 0.4982], ["O", "9b", 0.0289, 0.6841, 0.27], ["O", "9b", 0.0517, 0.3682, 0.7716]], "relaxed_in": "r²SCAN+U (U = 2.5 eV on Fe)", "starting_structure": "a calculated one from the Alexandria database"}, "ground_state": {"method": "r²SCAN+U", "program": "dft", "energy_above_hull_meV_per_atom": 76}, "notes_on_the_results": {"notes": ["By their coarse meshes of k-points, the list's energies can be several meV off.", "The lowest calculated mixture of competing phases rests on the fitted energy of Fe, with which that metal's compounds are usually off by 0.1 eV for each of its atoms, and seldom by over 0.3. Alloys and other metal-rich compounds of Fe are left out in r²SCAN+U, and one of them might lower the mixture.", "Spins are opposed in all of the Fe1–Fe2 pairs at 3.87 Å and in all at 3.90 Å.", "This is the lowest state found from nine collinear starts. The list's distances and energies, per Fe, are from rougher runs with fewer k-points, on the structure relaxed from parallel spins. With the two compared states relaxed and with the full k-points, this state lies 80 meV per Fe below parallel spins. The list leaves out further states, from −38 up.", "The electrons with a U may settle in several states, and this is the lowest that a search found in this cell."]}}